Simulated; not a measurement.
{"material": "amorphous Sn₄₆In₂₇Zr₂₇ oxide", "nominal_atomic_percent": {"In": 9.42, "O": 65.1, "Sn": 16.06, "Zr": 9.42}, "how_its_cells_were_made": "The learned potential PET-MAD-S 1.6 cooled 6 melts of about 100 atoms (starting temperature 3700 to 4300 K) at 81 to 95 K/ps, with its pressure corrected to DFT's, to 45% of their starting temperature, and then to 300 K in a few ps. VASP, in r²SCAN+rVV10 without spin, then relaxed each glass's atoms and volume at 0 K. Springs kept the hot anions from pairing. So fast a quench leaves more disorder than a real glass has, and the composition may really crystallise or unmix.", "cell": "Number 1 of 6. One cell's values scatter about the glass's.", "atoms_in_the_cell": {"In": 10, "O": 65, "Sn": 16, "Zr": 9}, "structure": {"method": "A learned potential's quench, last relaxed in r²SCAN+rVV10 by our DFT code.", "cubic_cell_side_angstrom": 10.904, "positions_angstrom": {"In": [[0.29, 0.59, 6.49], [1.49, 0.57, 2.96], [6.03, 9.36, 4.37], [9.28, 0.7, 3.52], [1.54, 8.8, 10.52], [1.95, 5.65, 2.06], [7.2, 10.04, 0.94], [10.2, 5.62, 0.92], [3.01, 0.91, 9.06], [10.31, 8.37, 2.24]], "O": [[0.75, 7.32, 0.81], [4.3, 2.7, 5.12], [8.33, 0.04, 10.26], [6.43, 5.67, 10.39], [9.92, 5.16, 9.78], [8.81, 7.25, 1.26], [5.58, 5.89, 6.62], [9.68, 2.63, 10.4], [0.96, 7.4, 8.73], [5.91, 10.51, 2.55], [10.28, 7.84, 6.62], [10.47, 10.47, 4.89], [3.12, 7.31, 7.24], [8.97, 3.1, 8.09], [7.21, 8.18, 5.78], [1.21, 1.91, 9.65], [4.14, 8.44, 4.83], [2.39, 1.07, 1.09], [6.12, 3.52, 8.75], [2.29, 10.32, 6.25], [8.98, 8.1, 9.24], [5.47, 0.21, 5.64], [7.71, 5.17, 3.26], [0.48, 10.02, 8.01], [4.39, 5.19, 8.83], [0.74, 4.07, 1.25], [10.87, 10.26, 10.64], [1.69, 4.51, 9.42], [8.72, 5.71, 5.63], [4.4, 2.44, 1.83], [8.94, 10.59, 7.23], [2.64, 4.43, 3.82], [8.36, 4.68, 0.85], [6.38, 2.61, 3.57], [8.26, 1.62, 1.9], [7.75, 10.66, 4.64], [9.44, 8.01, 4.15], [5.69, 4.69, 1.81], [3.44, 10.88, 3.57], [3.28, 4.62, 0.79], [6.49, 7.53, 3.25], [1.73, 1.65, 4.84], [5.62, 8.33, 8.7], [3.2, 6.86, 3.12], [3.25, 7.35, 10.36], [3.01, 9.81, 9.38], [5.33, 10.79, 10.78], [1.48, 7.12, 5.29], [10.66, 5.05, 7.33], [5.07, 5.32, 4.42], [6.73, 2.91, 0.18], [3.7, 1.84, 7.35], [3.8, 2.51, 10.09], [3.49, 9.4, 1.25], [10.82, 4.34, 4.87], [0.04, 6.23, 2.91], [0.42, 2.61, 6.92], [10.78, 1.49, 2.24], [1.19, 9.39, 2.89], [6.2, 8.22, 0.6], [7.95, 5.66, 8.21], [2.93, 4.69, 6.53], [6.8, 3.32, 6.25], [9.13, 10.12, 1.91], [8.87, 2.16, 5.05]], "Sn": [[3.07, 8.8, 3.13], [9.58, 9.94, 9.02], [9.75, 0.94, 0.57], [6.87, 1.6, 5.21], [10.5, 6.4, 4.85], [4.58, 3.71, 3.35], [8.94, 9.24, 5.7], [6.13, 6.48, 8.5], [2.63, 6.14, 8.87], [4.64, 8.87, 10.34], [3.57, 0.82, 5.56], [7.43, 3.43, 2.07], [1.65, 3.59, 5.43], [9.83, 6.59, 8.32], [2.13, 3.0, 0.28], [4.35, 0.47, 1.56]], "Zr": [[7.97, 3.95, 9.73], [7.0, 6.5, 1.5], [9.15, 3.82, 6.26], [0.03, 3.44, 8.88], [1.51, 8.51, 6.92], [6.92, 6.26, 4.79], [4.94, 3.73, 7.15], [5.05, 4.0, 10.72], [3.53, 6.39, 5.28]]}}, "density": {"method": "The volume that VASP's r²SCAN+rVV10 gave after the learned potential's quench.", "known_error": "It was 4% from the measured density (root mean square) in 45 oxide glasses and dense films.", "g_per_cm3": 6.29}, "thermal_conductivity": {"method": "Calculated by the harmonic theory of Allen and Feldman, in r²SCAN+rVV10 without spin, by our plane-wave PAW DFT code. That relaxed the cell's atoms again at its volume, to 0.003 eV/Å, and found its force constants by perturbation theory, at 500 eV and Γ. They were interpolated to 4×4×4 wavevectors, with the long-ranged forces of the Born charges. A mode's diffusivity sums its couplings to the others by the heat flux, and we gave that sum's delta function a Gaussian's standard deviation of 1.1 meV, which is four spacings of the lower half of the modes. The modes have Bose–Einstein statistics, and the structure is frozen at every temperature. Anharmonicity, the long free paths of sound waves, any electrons' heat and a film's interfaces are left out.", "known_error": "It usually reads low, and it failed its check on films. For about 55 bulk oxide glasses at room temperature, it gave a median 0.8 of the measured value, and 0.65 to 1.1 for eight in ten. About a quarter of those were measured as diffusivities, which we multiplied by our own heat capacities. For 19 oxide and nitride films the median was 0.8 too, but that range was 0.5 to 1.6, and it predicted the changes between one laboratory's films no better than assuming none. In–Zn and In–Ga–Zn oxides read 0.45 to 0.75, and no oxide of Hf or Zr could be checked. Other temperatures are nearly unchecked, and the cold values can be much lower still, as Si₃N₄'s was at 100 K.", "at_300_k_w_per_m_k": 0.815, "along_x_y_and_z_at_300_k_w_per_m_k": [0.839, 0.823, 0.783], "by_temperature_w_per_m_k": {"100 K": 0.42, "150 K": 0.572, "200 K": 0.682, "250 K": 0.76, "300 K": 0.815, "400 K": 0.882, "500 K": 0.919, "600 K": 0.941}}, "dielectric_response": {"method": "Perturbation theory in r²SCAN+rVV10 by our DFT code, on a shifted 2×2×2 mesh, with the ions' part from the harmonic modes at Γ. One soft mode can dominate that part in a cell.", "known_error": "These weren't themselves checked against measurements. In 356 oxide cells both constants were a median 2% above those of a method in VASP, whose static constant erred by about 25% against measured oxides. That one was 1.6 to 1.8 times too high for five of nine films with much La or Zr, and only 0.4 to 0.6 of the four highest measured constants, those of Nb₂O₅, SrTa₂O₆, LaLuO₃ and a bismuth borate.", "electronic_dielectric_constant": 4.33, "static_dielectric_constant": 17.1, "mean_born_charges_e": {"In": 3.35, "O": -2.2, "Sn": 4.06, "Zr": 4.92}}, "run_times": ["r²SCAN+rVV10 relaxation, perturbation theory with a field and Allen–Feldman sums in our DFT code (100 atoms): 744 s on 16 vCPUs (AMD EPYC)."]}